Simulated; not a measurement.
{"formula": "Cd3BeTe4", "space_group": "I-42m", "property": "Pockels effect", "method": {"name": "r²SCAN perturbation theory for χ⁽²⁾, the Raman tensors and the Born charges, and r²SCAN+rVV10 finite displacements for the vibrations at Γ, in a clamped cell at 0 K and at low optical frequency", "program": "The DFT code, with our own scripts for combining those by Veithen, Gonze and Ghosez's formula", "known_error": "In our tests on ten bulk crystals with gaps over 1.5 eV in r²SCAN, a main entry was typically 16% from the measured one and 0.6 to 1.3 times it, but three or four times off against films of AlN and GaN, and other entries were rougher."}, "notes": ["r is in Voigt's notation, with x, y and z along a, b and c. Symmetry gives the entries that aren't listed, and all change sign in the inverted crystal.", "Each largest value is over all polarisations of the light and directions of the field. The field's sense, which isn't given, is the one that makes r positive, and its parts' signs follow that.", "A field E changes the refractive index n by −n³rE/2.", "The values leave out spin–orbit coupling.", "The remaining notes are on the crystal's structure and ground state.", "The gap in r²SCAN+rVV10 is typically 20 to 30% too narrow, by our tests.", "With spin–orbit coupling a gap in r²SCAN+rVV10 is usually too narrow, so it needn't be nearer the real one than the gap without."], "values": {"largest_r_pm_per_V": 4.71, "largest_n3r_pm_per_V": 95.5, "largest_n3r_over_the_permittivity_along_the_field_pm_per_V": 9.27, "of_the_largest_r": {"light_polarised": "at θ = 54° from z and φ = 45° from x", "field": "at θ = 55° from z and φ = 45° from x", "electrons_part_pm_per_V": 3.8, "ions_part_pm_per_V": 0.91, "clamped_permittivity_along_the_field": 10.3, "vibrations_that_give_most": [{"frequency_cm-1": 67, "part_pm_per_V": 0.5, "kinetic_energy": "52% on Cd and 46% on Te"}, {"frequency_cm-1": 134, "part_pm_per_V": 0.37, "kinetic_energy": "70% on Cd and 30% on Te"}, {"frequency_cm-1": 63, "part_pm_per_V": 0.36, "kinetic_energy": "59% on Cd and 39% on Te"}]}, "r_pm_per_V": {"r41": 4.09, "r63": 4.05}, "electrons_parts_pm_per_V": {"r41": 3.32, "r63": 3.24}, "ions_parts_pm_per_V": {"r41": 0.77, "r63": 0.8}, "refractive_indices_for_light_polarised": {"across c": 2.738, "along c": 2.708}}, "structure": {"cell": {"a": 6.305, "c": 12.496}, "sites": [["Cd", "2a", 0, 0, 0], ["Cd", "4d", 0, 0.5, 0.25], ["Be", "2b", 0, 0, 0.5], ["Te", "8i", 0.2248, 0.2248, 0.3857]], "relaxed_in": "r²SCAN+rVV10", "starting_structure": "a calculated one from the Alexandria database"}, "ground_state": {"method": "r²SCAN+rVV10", "program": "dft", "energy_above_hull_meV_per_atom": 15, "magnetic_order": "none"}, "notes_on_the_results": {"notes": ["The electrons' response keeps r²SCAN's own gap, which is about 1.7 eV on its k-mesh, though a mesh can miss the band edges. The cell is clamped, as above its acoustic resonances, so the part that a piezoelectric strain adds is left out.", "The product n³r is largest for about the same light and field as r.", "The ratio of n³r to the clamped permittivity along the field is largest for about the same light and field as r."]}, "run_times": {"this_property": ["r²SCAN DFPT Raman tensors and χ⁽²⁾ with their ground state (8 atoms, 4×4×4 k-mesh, 7×7×7 k-mesh for the density and further k-points of its own for the field's response): 5.0 min on 16 vCPUs (AMD EPYC).", "r²SCAN+rVV10 finite-difference Γ-point phonons with their ground state (8 atoms, 75 k-points): 47 s on 16 vCPUs (AMD EPYC).", "r²SCAN DFPT permittivity and Born charges with their ground state (8 atoms, 75 k-points, 6×6×6 k-mesh for the density and further k-points of its own for the field's response): 26 s on 16 vCPUs (AMD EPYC).", "Together these used 99 vCPU-minutes."]}}